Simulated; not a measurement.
{"formula": "In3AsSe3", "space_group": "Pmn2_1", "property": "Seebeck coefficient against doping and temperature", "of": {"carriers": "electrons"}, "method": {"name": "Boltzmann equation at a constant relaxation time, on HSE06's bands with spin–orbit coupling, as our own script fitted them to its levels and r²SCAN's", "program": "The DFT code and BoltzTraP2 26.3.1", "known_error": "In our tests on 16 doped crystals with gaps under 1 eV in r²SCAN, it missed 66 measured coefficients by 20 μV/K in the median, and nine in ten by under 70. Our checks add no k-points between the lines that a note describes, so a value can occasionally be off by several times what they show, above all where many bands cross near an edge, as in a supercell."}, "notes": ["Each mass is that of one parabolic band with as many electrons and the same conductivity or Seebeck coefficient.", "The values without an axis are for grains of all orientations side by side.", "While one sign of carrier conducts, the coefficient depends on how the relaxation time changes with energy, and not on its length. The second set of values has scattering in proportion to the density of states, which in doped crystals missed measurements by more, nearly always falling short, and sometimes had the wrong sign.", "The highest power factor is sought among the dopings of 10¹⁷ to 10²¹ per cm³ that give the coefficient the carriers' own sign, and leave the Fermi level within 0.5 eV of the gap.", "Doping only moves the Fermi level in the static crystal's bands, which is crude at 10²¹ per cm³. Phonon drag and polarons are left out, and whether the crystal can be so doped or so heated isn't calculated."], "caution": "Some of these results are doubtful; see the notes after them.", "values": {"net_doping_per_cm3": [1e+18, 1e+19, 1e+20, 1e+21], "seebeck_coefficient_microvolt_per_K": {"300 K": [-228, -79, -22, null], "600 K": [-318, -142, -43, null], "900 K": [-374, -190, -65, null]}, "seebeck_coefficient_with_scattering_by_density_of_states_microvolt_per_K": {"300 K": [-180, -45, -1, null], "600 K": [-262, -91, -5, null], "900 K": [-312, -130, -12, null]}, "seebeck_coefficient_by_axis_microvolt_per_K": {"a": {"300 K": [-227, -79, -23, null], "600 K": [-318, -142, -47, null], "900 K": [-374, -191, -72, null]}, "b": {"300 K": [-228, -79, -19, null], "600 K": [-318, -142, -33, null], "900 K": [-372, -187, -49, null]}, "c": {"300 K": [-228, -80, -23, null], "600 K": [-319, -144, -47, null], "900 K": [-376, -192, -71, null]}}, "conductivity_over_relaxation_time_1e18_per_ohm_m_s": {"300 K": [0.22, 1.9, 12, null], "600 K": [0.2, 1.8, 12, null], "900 K": [0.18, 1.7, 12, null]}, "conductivity_over_relaxation_time_by_axis_1e18_per_ohm_m_s": {"a": {"300 K": [0.24, 2.1, 14, null], "600 K": [0.22, 2.0, 14, null], "900 K": [0.2, 1.9, 13, null]}, "b": {"300 K": [0.2, 1.8, 11, null], "600 K": [0.18, 1.7, 11, null], "900 K": [0.17, 1.5, 9.8, null]}, "c": {"300 K": [0.21, 1.9, 12, null], "600 K": [0.19, 1.8, 12, null], "900 K": [0.18, 1.7, 12, null]}}, "undoped_seebeck_coefficient_microvolt_per_K": {"600 K": -637, "900 K": -436}, "undoped_seebeck_coefficient_with_scattering_by_density_of_states_microvolt_per_K": {"600 K": -827, "900 K": -544}, "undoped_seebeck_coefficient_by_axis_microvolt_per_K": {"a": {"600 K": -390, "900 K": -259}, "b": {"600 K": -888, "900 K": -608}, "c": {"600 K": -758, "900 K": -528}}, "undoped_conductivity_over_relaxation_time_1e18_per_ohm_m_s": {"600 K": 0.00029, "900 K": 0.013}, "undoped_conductivity_over_relaxation_time_by_axis_1e18_per_ohm_m_s": {"a": {"600 K": 0.00036, "900 K": 0.016}, "b": {"600 K": 0.00023, "900 K": 0.01}, "c": {"600 K": 0.00026, "900 K": 0.012}}, "undoped_carriers_of_each_sign_per_cm3": {"600 K": 1300000000000000.0, "900 K": 6.3e+16}, "fermi_level_above_the_conduction_band_bottom_eV": {"300 K": [0.01, 0.12, 0.47, null], "600 K": [-0.06, 0.1, 0.46, null], "900 K": [-0.14, 0.07, 0.44, null]}, "conductivity_mass_in_electron_masses": {"300 K": [0.13, 0.15, 0.23, null], "600 K": [0.14, 0.15, 0.23, null], "900 K": [0.16, 0.17, 0.24, null]}, "seebeck_mass_in_electron_masses": {"300 K": [0.12, 0.13, 0.16, null], "600 K": [0.13, 0.13, 0.15, null], "900 K": [0.13, 0.14, 0.16, null]}, "highest_power_factor_over_relaxation_time_1e10_W_per_m_K2_s": {"300 K": 1.4, "600 K": 3.7, "900 K": 6.5}, "doping_at_that_power_factor_per_cm3": {"300 K": 4e+18, "600 K": 1e+19, "900 K": 2e+19}, "seebeck_coefficient_at_that_power_factor_microvolt_per_K": {"300 K": -134, "600 K": -138, "900 K": -138}, "gap_of_these_bands_eV": 1.01}, "structure": {"cell": {"a": 4.159, "b": 16.59, "c": 5.913}, "sites": [["In", "2a", 0, 0.0657, 0], ["In", "2a", 0, 0.3004, 0.0016], ["In", "2a", 0, 0.566, 0.0095], ["As", "2a", 0, 0.433, 0.2455], ["Se", "2a", 0, 0.1826, 0.2727], ["Se", "2a", 0, 0.7041, 0.2231], ["Se", "2a", 0, 0.9282, 0.2207]], "relaxed_in": "r²SCAN+rVV10", "starting_structure": "a calculated one from the Alexandria database"}, "ground_state": {"method": "r²SCAN+rVV10", "program": "dft", "energy_above_hull_meV_per_atom": 18, "magnetic_order": "none"}, "notes_on_the_results": {"notes": ["The bands are r²SCAN's, corrected by a fit to HSE06's own levels at 36 k-points. Near the edges the fit misses a point that is left out of it by about 3 meV, on average.", "The bands have a gap of 1.01 eV, against a gap of 0.55 eV in r²SCAN with spin–orbit coupling.", "The sums count the calculated bands' states within 1.2 eV of the band edges, with BoltzTraP2's limit on the Fermi function's argument (fd._FD_XMAX) set to 60. For the second set, our script finds the mean squared velocity at each energy in bins of 0.005 meV, on up to eight randomly shifted k-meshes.", "BoltzTraP2 interpolated the bands from 267 k-points that symmetry leaves distinct, and misses further points near the edges by about 1 meV. The crystal's lattice planes lie up to 16.6 Å apart, so each k-point near a band edge was put on a line of 16 across the zone, at right angles to those planes. As a check, the sums were repeated with lines of half as many, and with a Fourier series that is smoother from one line to the next, each time with other random shifts. That changes the given tables of Seebeck coefficients and conductivities by 1% or less, with a coefficient's size taken as at least 86 μV/K and at most 500.", "The undoped values hang on the gap, and the coefficient above all on the assumption that electrons and holes have the same relaxation time. At 600 and 900 K they hold only for a perfect crystal, since a real one's defects can outnumber so few carriers. At 300 K so few carriers cross the gap that they aren't given.", "A null Seebeck coefficient at one doping is where the Fermi level would lie over 0.5 eV beyond the gap, which wasn't calculated.", "The remaining notes are on the crystal's structure and ground state.", "At its size, the gap in r²SCAN+rVV10 is typically 20 to 40% too narrow, by our tests, and can be under half the real one."]}, "run_times": {"this_property": ["r²SCAN single point, 2 runs (14 atoms): 18 s (24 k-points) and 41 s (100 k-points) on 4 vCPUs (AMD EPYC).", "r²SCAN single point with band energies (14 atoms, 72 k-points, bands at 82 k-points): 26 s on 16 vCPUs (AMD EPYC).", "r²SCAN single point with band energies (14 atoms, 72 k-points, bands at 4 k-points): 35 s on 4 vCPUs (AMD EPYC).", "r²SCAN+SOC single point with band energies, 6 runs (14 atoms, 48 k-points): from 25 s (bands at 10 k-points) to 73 s (bands at 50 k-points) on 16 vCPUs (AMD EPYC), summing to 4.5 min.", "Gaussian-process model of a hybrid's correction to the bands, 3 runs: 1 to 2 s each on 4 vCPUs (AMD EPYC), summing to 4 s.", "HSE06+SOC single point with band energies, 4 runs (14 atoms, 12 k-points, light settings): from 1.8 min (bands at 6 k-points) to 4.2 min (bands at 9 k-points) on 32 vCPUs, summing to 11 min.", "r²SCAN+SOC single point with band energies, 3 runs (14 atoms, 48 k-points): from 69 s (bands at 62 k-points) to 1.9 min (bands at 63 k-points) on 16 vCPUs (Intel Xeon), summing to 4.2 min.", "BoltzTraP2, band interpolation and Boltzmann transport, 3 runs (14 atoms, 16 bands): from 24 s (158 irreducible k-points) to 29 s (267 irreducible k-points) on 4 vCPUs (AMD EPYC), summing to 82 s.", "Together these used 8.4 vCPU-hours."]}}